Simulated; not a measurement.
{"material": "amorphous Nb₇₀Si₃₀", "nominal_atomic_percent": {"Nb": 70, "Si": 30}, "how_its_cells_were_made": "The learned potential PET-MAD-S 1.6 cooled 6 melts of about 100 atoms (starting temperature 2500 to 2700 K) at 28 to 30 K/ps, with its pressure corrected to DFT's, to 45% of their starting temperature, and then to 300 K in a few ps. VASP, in r²SCAN at one k-point, without spin, then relaxed each glass's atoms and volume at 0 K. So fast a quench leaves more disorder than a real glass has, and the composition may really crystallise or unmix.", "cell": "Number 3 of 6. One cell's values scatter about the glass's.", "atoms_in_the_cell": {"Nb": 70, "Si": 30}, "structure": {"method": "A learned potential's quench, relaxed in r²SCAN by VASP.", "cubic_cell_side_angstrom": 11.917, "positions_angstrom": {"Nb": [[6.58, 4.1, 7.24], [8.28, 3.86, 4.65], [10.95, 10.11, 7.11], [0.55, 1.03, 7.74], [5.28, 7.58, 10.55], [6.58, 10.61, 11.58], [10.05, 1.7, 6.39], [8.28, 1.95, 8.57], [4.48, 8.32, 3.38], [3.39, 1.55, 8.98], [10.76, 8.59, 11.54], [0.99, 0.88, 10.57], [10.97, 10.39, 2.11], [0.64, 1.84, 4.5], [6.1, 7.34, 1.49], [0.55, 7.96, 9.09], [8.66, 8.96, 1.67], [9.46, 9.34, 9.32], [1.27, 9.83, 0.06], [11.19, 4.42, 5.35], [10.72, 7.2, 6.95], [5.07, 3.0, 1.03], [8.01, 7.96, 11.18], [7.77, 6.69, 8.73], [4.1, 10.78, 10.12], [3.25, 0.53, 0.63], [3.88, 5.03, 2.7], [10.6, 1.78, 1.29], [5.48, 3.76, 10.08], [8.31, 6.49, 5.78], [11.84, 4.78, 8.17], [9.38, 4.45, 7.53], [0.36, 4.14, 11.51], [1.68, 6.81, 4.16], [1.67, 2.7, 1.6], [1.99, 10.61, 8.17], [5.92, 0.74, 1.9], [11.77, 7.47, 1.93], [5.64, 11.92, 5.14], [6.48, 9.48, 8.77], [7.79, 1.87, 11.32], [3.46, 2.02, 3.57], [9.23, 9.15, 4.58], [1.96, 3.09, 6.66], [5.89, 0.77, 8.31], [3.03, 9.71, 5.22], [3.87, 4.57, 5.5], [6.57, 10.31, 2.96], [4.11, 9.76, 0.9], [1.5, 11.54, 3.18], [5.87, 2.85, 4.11], [5.95, 5.93, 4.66], [11.09, 4.48, 2.57], [8.12, 11.28, 6.9], [6.0, 8.79, 5.99], [10.2, 6.01, 10.05], [10.18, 11.46, 11.42], [8.13, 0.71, 3.96], [8.14, 2.88, 1.98], [2.99, 7.24, 1.05], [3.04, 0.54, 5.99], [3.58, 8.4, 8.08], [2.8, 5.78, 9.97], [2.07, 6.03, 7.25], [7.36, 5.22, 11.91], [10.58, 2.64, 9.81], [10.6, 11.72, 4.53], [5.21, 6.39, 7.74], [0.06, 9.15, 4.46], [8.71, 6.11, 2.94]], "Si": [[4.66, 5.44, 0.09], [4.75, 2.33, 6.53], [1.32, 3.09, 9.3], [1.67, 4.13, 3.98], [4.59, 10.68, 7.32], [0.87, 6.89, 11.42], [3.86, 7.23, 5.68], [9.68, 3.89, 0.02], [6.5, 4.8, 2.43], [8.12, 4.19, 9.74], [3.88, 4.18, 8.09], [7.16, 7.99, 3.75], [8.48, 8.71, 7.05], [7.32, 1.81, 6.15], [10.77, 6.81, 4.33], [5.3, 1.13, 10.98], [2.83, 8.43, 10.54], [0.9, 11.25, 5.73], [11.84, 10.45, 9.71], [4.05, 11.28, 3.15], [2.89, 3.0, 11.21], [8.43, 11.87, 1.38], [9.75, 6.32, 0.67], [10.16, 2.38, 3.81], [0.6, 0.23, 0.96], [7.99, 11.51, 9.64], [10.16, 0.11, 8.68], [1.46, 5.35, 1.75], [1.22, 8.48, 6.65], [1.92, 9.04, 2.62]]}}, "density": {"method": "The volume that VASP's r²SCAN gave after the learned potential's quench.", "known_error": "Against 31 measured amorphous metals it was 3% high on average, and its root-mean-square error in a change was 9%.", "g_per_cm3": 7.21}, "resistivity": {"method": "Calculated by the Kubo–Greenwood formula, in r²SCAN without spin, by our plane-wave PAW DFT code, at 500 eV on a shifted 3×3×3 mesh. The formula's delta function is broadened to a half-width of 0.1 eV at 1/e of its height. The conductivity is averaged over the axes. The structure is VASP's relaxed one, with no thermal motion, so the temperature enters only by the Fermi function. Spin–orbit coupling, localisation beyond the cell, and a real sample's impurities, voids and surfaces are left out.", "known_error": "It narrowly missed our bar on 93 measured amorphous metals with under 40% of Mn, Fe and Co. It was about 10% low on average, and the root-mean-square error of the logarithm was 26% (32% among films), against 53% for one constant. By a split made afterwards, the 71 that are based on transition metals give 21% against 28%, with 83% of clearly different pairs in the right order, where our bar is 85%. All ten that measure over 300 µΩ cm came out at 0.4 to 0.7 of that. Only one of the 93 held nitrogen, and none was a boride or phosphide of an early transition metal.", "at_300_k_microohm_cm": 163.0, "at_other_broadenings_microohm_cm": {"0.05 eV": 159.0, "0.2 eV": 158.0, "0.4 eV": 156.0}, "notes_on_the_results": {"cautions": ["Among the checked alloys that were calculated at 100 to 200 µΩ cm, one constant did as well as this method (22%), so a small difference from another such alloy may not be real."]}}, "density_of_states": {"method": "Our sums over the same levels, in r²SCAN without spin, by our plane-wave PAW DFT code, each broadened by exp(−x²/s²) with s = 0.15 eV, and counting both spins.", "known_error": "It wasn't checked against measurements. A measured Sommerfeld coefficient is larger than the bare one, by the electrons' coupling to vibrations and spins.", "at_the_fermi_level_per_ev_and_atom": 0.64}, "run_times": ["r²SCAN ground state and Kubo–Greenwood sums in our DFT code (100 atoms): 184 s on 16 vCPUs (AMD EPYC)."]}